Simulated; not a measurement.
{"formula": "Ag8OF6", "space_group": "R-3", "property": "Bader charges", "method": {"name": "r²SCAN, with Bader's analysis of the density", "program": "our DFT code", "known_error": "In our tests on over 100 crystals, our DFT code's and VASP's mean charges of an element differed by 0.01 e in the median, and by about 0.3 e at most, in perchlorates, where our DFT code's match a calculation with all the electrons."}, "notes": ["A Bader charge is not an oxidation state: in a salt it's usually smaller, and in an alloy it also counts how the atoms share the space.", "Our own script averages the atoms' charges, and gives any maximum of the density on a bond between two like atoms of a non-metal or metalloid to those atoms.", "Electrons between the atoms, as in an electride, count as an atom's unless the density has a maximum there.", "The remaining notes are on the crystal's structure and ground state.", "r²SCAN puts Cu's and Ag's filled d levels too high, so such a compound's gap is typically 1 to 2 eV too narrow, and can close."], "values": {"mean_charges_e": {"Ag": 0.67, "O": -1.0, "F": -0.73}, "mean_basin_volumes_Å3": {"Ag": 17.4, "O": 10.1, "F": 12.5}}, "structure": {"cell": {"a": 8.66, "c": 10.352}, "sites": [["Ag", "6c", 0, 0, 0.3573], ["Ag", "18f", 0.014, 0.2067, 0.1382], ["O", "3a", 0, 0, 0], ["F", "18f", 0.0169, 0.2708, 0.6132]], "relaxed_in": "r²SCAN", "starting_structure": "a calculated one from the Alexandria database"}, "ground_state": {"method": "r²SCAN", "program": "our DFT code", "energy_above_hull_meV_per_atom": 32, "magnetic_order": "none"}, "run_times": {"this_property": ["Our DFT code, r²SCAN single point with Bader charges (15 atoms, 432 k-points): 13 s on 16 vCPUs (AMD EPYC)."]}}